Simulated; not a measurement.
{"formula": "ScIrSi", "space_group": "P-62m", "property": "Bader charges", "method": {"name": "r²SCAN, with Bader's analysis of the density", "program": "our DFT code", "known_error": "In our tests on over 100 crystals, our DFT code's and VASP's mean charges of an element differed by 0.01 e in the median, and by about 0.3 e at most, in perchlorates, where our DFT code's match a calculation with all the electrons."}, "notes": ["Sites are numbered by element in the order of the structure's list, and are given only where an element's atoms differ by 0.05 e or more.", "A Bader charge is not an oxidation state: in a salt it's usually smaller, and in an alloy it also counts how the atoms share the space.", "Our own script averages the atoms' charges, and gives any maximum of the density on a bond between two like atoms of a non-metal or metalloid to those atoms.", "Electrons between the atoms, as in an electride, count as an atom's unless the density has a maximum there.", "The values leave out spin–orbit coupling."], "caution": "The crystal's structure or ground state is in some doubt; see the notes after the results.", "structure": {"cell": {"a": 6.538, "c": 3.805}, "sites": [["Sc", "3f", 0.4191, 0, 0], ["Ir", "3g", 0.753, 0, 0.5], ["Si", "1a", 0, 0, 0], ["Si", "2d", "1/3", "2/3", 0.5]], "relaxed_in": "r²SCAN", "starting_structure": "a calculated one from the Open Quantum Materials Database"}, "values": {"mean_charges_e": {"Sc": 1.61, "Ir": -1.47, "Si": -0.15}, "charges_of_unlike_sites_e": {"Si1": 0.61, "Si2": -0.53}, "mean_basin_volumes_Å3": {"Sc": 10.0, "Ir": 21.9, "Si": 15.0}}, "ground_state": {"method": "r²SCAN", "program": "our DFT code", "energy_above_hull_meV_per_atom": 50, "magnetic_order": "none"}, "notes_on_the_results": {"notes": ["The remaining notes are on the crystal's structure and ground state.", "The crystal lies 50 meV per atom above another structure of this formula, one from the Materials Project in space group Pnma."]}, "run_times": {"this_property": ["Our DFT code, r²SCAN single point with Bader charges (9 atoms, 832 k-points): 43 s on 4 vCPUs (Intel Xeon)."]}}